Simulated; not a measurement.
{"formula": "K4La3NpTe8", "space_group": "R-3m", "property": "electric field gradients and quadrupole couplings", "method": {"name": "r²SCAN+rVV10", "program": "dft", "known_error": "In our tests on 74 crystals, none a known magnet or with a U, 83 quadrupole couplings lay typically 10% from the measured ones, but small ones can be far off, and in four salts with nearly degenerate d orbitals Fe's Mössbauer splittings were mostly 1.6 to 3 times too large."}, "notes": ["The gradients are for atoms at rest. Vzz is the tensor's principal value of largest size. A coupling is the size of eQVzz/h, for the isotope's tabulated quadrupole moment Q (Stone, IAEA, INDC(NDS)-0833, 2021). A site's number counts its element's sites in the structure's order.", "Spin–orbit coupling is left out, which can move the gradients at and beside Np and Te. In our tests it moved some heavy elements' by next to nothing, and Bi's in Bi₂Se₃ by over half.", "The gradients are those of the magnetic state, whose order, uneven filling of the orbitals or slight distortion can give a site a gradient or an asymmetry that the structure's symmetry forbids. Where it makes a site's atoms differ, the largest is given. An NQR line leaves out the hyperfine field of that order, which would split it.", "The remaining notes are on the crystal's structure and ground state.", "A partly filled 5f shell has several states in r²SCAN, and a calculation can end in one that is up to 0.1 eV per atom above the lowest, with another gap and another ranking of the magnetic orders.", "The ground state's moments on neptunium are the spins alone, without the orbital moments that spin–orbit coupling brings. The real moments on neptunium, and their order, may be quite different, or they may vanish.", "With moments on an open 5f shell, the gap in r²SCAN+rVV10 was typically one to two thirds of HSE06's in our tests, both without spin–orbit coupling, which may narrow them.", "With spin–orbit coupling a gap in r²SCAN+rVV10 is usually too narrow, so it needn't be nearer the real one than the gap without.", "r²SCAN+rVV10 can choose the wrong magnetic order, or give one to a crystal that really has none."], "caution": "The crystal's structure or ground state is in some doubt; see the notes after the results.", "structure": {"cell": {"a": 9.329, "c": 24.194}, "sites": [["K", "3a", 0, 0, 0], ["K", "9e", 0.5, 0, 0], ["La", "9d", 0.5, 0, 0.5], ["Np", "3b", 0, 0, 0.5], ["Te", "6c", 0, 0, 0.2406], ["Te", "18h", 0.1645, 0.8355, 0.5729]], "relaxed_in": "r²SCAN+rVV10", "starting_structure": "a calculated one from the Alexandria database"}, "values": {"sites": {"K1": {"Vzz_1e21_V_per_m2": -0.6, "asymmetry": 0.0, "isotope": "39K", "quadrupole_coupling_size_MHz": 0.878, "highest_NQR_line_MHz": 0.439}, "K2": {"Vzz_1e21_V_per_m2": -0.62, "asymmetry": 0.12, "isotope": "39K", "quadrupole_coupling_size_MHz": 0.906, "highest_NQR_line_MHz": 0.454}, "La": {"Vzz_1e21_V_per_m2": 1.84, "asymmetry": 0.23, "Vzz_axis": "at 53° to its shortest bond (to Te)", "isotope": "139La", "quadrupole_coupling_size_MHz": 9.18, "highest_NQR_line_MHz": 1.96}, "Np": {"Vzz_1e21_V_per_m2": null}, "Te1": {"Vzz_1e21_V_per_m2": 0.72, "asymmetry": 0.0}, "Te2": {"Vzz_1e21_V_per_m2": 1.83, "asymmetry": 0.48}}}, "ground_state": {"method": "r²SCAN+rVV10", "program": "dft", "energy_above_hull_meV_per_atom": 0, "magnetic_order": "ferromagnetic", "kind_of_order_is_decided_in_this_method": false}, "notes_on_the_results": {"notes": ["In 10²¹ V/m², Vzz comes out as +5.76 (asymmetry 0.00) at Np. That isn't given as a value, since the f shell may be partly filled, and this calculation can't be relied on for which of its orbitals are filled.", "The remaining notes are on the crystal's structure and ground state.", "The magnetic order is undecided, since the states that were compared may fill their orbitals differently."]}, "run_times": {"this_property": ["r²SCAN+rVV10 single point with electric field gradients (16 atoms, 4×4×4 k-mesh, spin-polarised): 87 s on 16 vCPUs (Intel Xeon)."]}}